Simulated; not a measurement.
{"formula": "Tl3GaTh2Te6", "space_group": "C2/m", "property": "relaxed structure and formation energy", "method": {"name": "r²SCAN+rVV10", "program": "our DFT code"}, "notes": ["A learned potential took the relaxation's first steps, and DFT finished it. No distortion of lower symmetry was looked for, except any that an order of spins or orbitals brings, so the crystal may be unstable against one.", "The values with spin–orbit coupling rest on a further run, with no atom moved. All the others leave it out. In our tests on ThN and ThTe, the coupling raised the formation energy by 0.01 eV per atom in our DFT code, but by 0.06 and 0.03 in VASP.", "The hull is built from a list of measured and predicted phases of these elements, in the same method. Most of those were relaxed by a learned potential and then loosely by DFT, which in a few left the potential's cell as it was.", "In our tests the cohesive energies of Th to Cm missed by up to 1 eV per atom.", "Without spin–orbit coupling, which lowers free atoms of Tl, Pb, Bi and Po, the cohesive energy is too high.", "A label such as Tl1 counts that element's sites, in the structure's order.", "Our list of phases has no other structure of this formula, so none was compared.", "Thorium has no stable isotope, so this crystal is radioactive."], "caution": "Some of these results are doubtful; see the notes after them.", "values": {"formation_energy_eV_per_atom": -0.834, "energy_above_hull_meV_per_atom": 73, "cohesive_energy_eV_per_atom": 3.99, "band_gap_eV": 0.46, "gap_is_direct": false, "least_direct_gap_eV": 0.47, "density_g_per_cm3": 7.39, "volume_Å3_per_atom": 35.79, "magnetic_order": "none", "formation_energy_with_spin_orbit_eV_per_atom": -0.799, "band_gap_with_spin_orbit_eV": 0.45, "least_direct_gap_with_spin_orbit_eV": 0.47, "dimensions_of_bonding": 3, "is_polar": false, "nearest_neighbours_Å": {"Th–Te": 2.98, "Ga–Te": 3.19, "Tl–Te": 3.36}, "neighbours": {"Tl1 and Tl2": "6 Te at 3.36 to 3.53 Å [TlTe₆ octahedron, angles 79 to 99°]", "Ga": "6 Te (4 at 3.19 and 2 at 3.24 Å) [GaTe₆ octahedron, angles 86 to 94°]", "Th": "6 Te at 2.98 to 3.24 Å [ThTe₆ octahedron, angles 85 to 93°]", "Te1": "2 Th at 3.12 Å, 1 Ga at 3.24 Å and 3 Tl (2 at 3.42 and 1 at 3.53 Å)", "Te2": "3 Th (2 at 3.19 and 1 at 3.24 Å) and 3 Tl (1 at 3.45 and 2 at 3.51 Å)", "Te3": "1 Th at 2.98 Å, 2 Ga at 3.19 Å and 3 Tl (1 at 3.36 and 2 at 3.43 Å)"}, "lowest_mixture_of_other_formulas": [{"formula": "Tl2ThTe3", "space_group": "C2/m", "share_of_atoms": 0.75, "formation_energy_eV_per_atom": -0.927, "structure_is_from": "Alexandria"}, {"formula": "ThTe2", "space_group": "Pnma", "share_of_atoms": 0.125, "formation_energy_eV_per_atom": -1.425, "structure_is_by_analogy": true}, {"formula": "GaTe", "space_group": "C2/m", "share_of_atoms": 0.083, "formation_energy_eV_per_atom": -0.416, "structure_is_from": "the Materials Project"}, {"formula": "Ga", "share_of_atoms": 0.042}], "energy_above_that_mixture_meV_per_atom": 73}, "structure": {"cell": {"a": 20.602, "b": 4.542, "c": 9.586, "beta": 106.72}, "sites": [["Tl", "2a", 0, 0, 0], ["Tl", "4i", 0.3418, 0, 0.6667], ["Ga", "2c", 0, 0, 0.5], ["Th", "4i", 0.338, 0, 0.1742], ["Te", "4i", 0.1641, 0, 0.6034], ["Te", "4i", 0.1739, 0, 0.0654], ["Te", "4i", 0.4888, 0, 0.2608]], "relaxed_in": "r²SCAN+rVV10", "before_relaxation": {"source": "a calculated one from the Alexandria database", "space_group": "C2/m", "cell": {"a": 20.836, "b": 4.586, "c": 9.718, "beta": 106.74}, "sites": [["Tl", "2a", 0, 0, 0], ["Tl", "4i", 0.3421, 0, 0.6652], ["Ga", "2c", 0, 0, 0.5], ["Th", "4i", 0.3376, 0, 0.173], ["Te", "4i", 0.1647, 0, 0.6081], ["Te", "4i", 0.1746, 0, 0.0632], ["Te", "4i", 0.4871, 0, 0.2588]]}}, "notes_on_the_results": {"notes": ["With a gap as narrow as this crystal's, r²SCAN+rVV10 can put the wrong valley lowest, as it does in Ge.", "Through its 6 Te, Tl1 shares edges with 6 Tl, 2 Ga and 4 Th, and corners with 4 Ga and 2 Th. Through its 6 Te, Tl2 shares edges with 6 Tl, 2 Ga and 4 Th, and corners with 1 Ga and 5 Th. Through its 6 Te, Ga shares edges with 6 Tl, 2 Ga and 4 Th, and corners with 6 Tl. Through its 6 Te, Th shares edges with 6 Tl, 2 Ga and 4 Th, and corners with 6 Tl.", "The formation energy is relative to hcp Tl, α-Ga, fcc Th and trigonal Te.", "No moments survive from a start with parallel spins.", "The band gap is indirect, from the zone-boundary point k = (1, 0, 0) to Γ. The least direct gap lies at the zone-boundary point k = (1, 0, 0). Here k is in the reciprocal axes of the conventional cell.", "Spin–orbit coupling changes the gap by at most a third, and on average narrows the direct gaps by under a third of the least one, so the bands are taken not to be inverted by it.", "In r²SCAN+rVV10, a gap as narrow as this crystal's is often half the real one, or less."], "on_the_method": {"known_error": "On compounds with a large volume per atom in our tests, it missed measured formation enthalpies by 0.06 eV per atom and volumes by 1.7% on average. Its competing phases and elements may have used any of our builds. Put on one zero, their energies agreed within 0.13 meV per atom in nine of ten, but about one magnetic run in fifty ended in another state."}}, "run_times": {"relaxation_and_ground_state": ["The learned potential PET-MAD, first guess at the structure, which DFT may not use (12 atoms): 17 s on 4 vCPUs (AMD EPYC).", "Our DFT code, r²SCAN+rVV10 single point, 2 runs (12 atoms): 14 s (36 k-points) and 23 s (24 k-points, spin-polarised) on 4 vCPUs (Intel Xeon).", "Our DFT code, r²SCAN+rVV10 single point (12 atoms, 120 k-points): 15 s on 16 vCPUs (Intel Xeon).", "Our DFT code, r²SCAN+rVV10 relaxation, 2 runs (12 atoms): 12 s (60 k-points, 8 steps) and 14 s (96 k-points, 2 steps) on 16 vCPUs.", "Our DFT code, r²SCAN+rVV10 single point with band energies, 2 runs (12 atoms, 60 k-points): 9 s (bands at 10 k-points) and 28 s (bands at 86 k-points) on 16 vCPUs (Intel Xeon).", "Our DFT code, r²SCAN+rVV10+SOC single point with band energies, 2 runs (12 atoms, 36 k-points): 27 s (bands at 12 k-points) and 40 s (with a search for the band edges over many further k-points) on 16 vCPUs (Intel Xeon).", "Together these used 42 vCPU-minutes."]}}